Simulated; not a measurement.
{"film": "Rh", "face": "Rh(100)", "precursor": "Rh(acac)(CO)2", "co_reactants": ["NH3"], "abbreviations": {"Hacac": "acetylacetone (enol), C5H8O2", "acac": "acetylacetonate, C5H7O2"}, "about": "A calculated cycle of thermal atomic layer deposition (ALD), in growth on one face of the film itself, so it says nothing of nucleation on another material. Its values are calculated, and use a measurement only where they say so. The precursor and the process may never have been tried, and volatility wasn't calculated. * marks an adsorbed species, (g) a gas and (s) a solid. Formulas show which atoms are joined, and no multiple bonds.", "caveat": "In rev-vdW-DF2's tests of this slab with Cl, CO and an adatom, a finer k-mesh than the energies' moved an energy of adsorption by up to 0.01 eV (0.6%), a wider cell (where the site was the same) by 0.007 eV (0.4%), and more held layers by 0.02 eV (1.1%), where the percentages are of those energies' mean size.", "series": ["Thermal ALD on Rh(100) with NH3, in which the metal's precursor changes", "Thermal ALD on Rh(100) from Rh(acac)(CO)2, in which the co-reactant changes", "Thermal ALD from Rh(acac)(CO)2 and NH3, in which the film or its face changes"], "conditions": "Rh(acac)(CO)2 at 10 Pa for 2 s, then NH3 at 100 Pa for 10 s, each followed by 5 s in vacuum.", "method": {"slab": "The slab was cut from the crystal at rev-vdW-DF2's lattice (a = 3.811 Å), and is 7.6 Å thick, with its lowest 60% of atoms held. In rev-vdW-DF2 its surface energy is 14% above that of the lowest face that was tried, (111).", "dft": "Plane-wave PAW DFT in our DFT code. Each adsorbed fragment and each step was calculated alone on a slab about 11 to 14 Å wide. Learned potentials proposed poses and paths, and rev-vdW-DF2 gave the structures and the adsorbates' harmonic vibrations. r²SCAN+rVV10, optB88-vdW and RPBE are single points on those. optB88-vdW is close kin to rev-vdW-DF2, so their agreement shows little. RPBE has no dispersion, and can leave a molecule unbound on those structures, which acts as a false barrier to its landing, so its kinetics means little for bulky precursors.", "network": "The steps were listed by rule: the loss of each ligand, the scissions of small fragments, chosen transfers of H and of ligands, and the ways to volatile products. A step outside that list may be faster. A metal complex or silane that any of our cycles doses is taken only in the pose in which it lands, even where a step makes it on the face. Some have a form that is lower by 0.2 to about 2 eV, so such a step can be far too slow. A larger ligand breaks down only by the one or two routes that a rough search with the learned potential PET-MAD found easiest, and takes H in one order. That choice matters: for one Ru precursor, adding other cycles' carbon fragments cut the growth 7 to 600 times, and the precursor's own deposition thousands of times.", "rates": "Harmonic transition-state theory, on the adsorbates' own modes less a saddle's lowest, with those under 50 cm⁻¹ raised to that, and ideal gases with their full entropy. There's no tunnelling, and equivalent paths count once. Diffusion and a molecule's landing in its adsorbed state are assumed to have no barrier. An atom joins or leaves a solid, with no barrier, as a bare adatom. On a flat face a lone one usually lies well above the solid, so the last ligand may leave more easily at a real step or island. A metal atom can also do so with one of the face's O, as at a kink, and in a further run with one halogen. Either can give etching, which may or may not be real. Where DFT's layers of a compound film's own elements, or of Al or Zn, gather into islands, atoms also pass straight between those and the solids, which can speed etching as well as growth, though a step's values are a lone adatom's. Other atoms first have to leave theirs.", "simulation": "Our own mean-field rate equations, with 15 sites a nm² and nothing fitted to measurements, ran from the clean face for up to 100 cycles. Residues can go on building up for thousands, so even a growth that isn't marked as still changing may later fall, or stop. By-products never return, one with a metal, Si or B but no C or H leaves no faster than its vapour pressure in that functional allows (where it isn't also a reactant, and the calculated solids and 100 Pa of O2 can make it up; RPBE's is often many powers of ten above the others', and can give false etching), and the face keeps its structure. In a cycle, residues stay on top and block the face, and a solid that their chemical potentials favour is only noted. The precursor was also run by itself, on the steps that all its cycles on this face share, and once more with its metal's carbides, nitrides, oxides and phosphides free to grow and one atomic layer of the film within reach. Any carbon of its own can also become graphite, with no barrier, in a third such run, and in no other. In those three its own O, and its N except on a nitride, are crowded as its other fragments are. No other solid has a surface of its own, so the model can miss the growth of an oxide that ends a real window. The cycles ended sooner only where they repeated exactly, or were very slow to integrate. Any others are marked as still changing if their deposit varied by over 5% plus 0.005 atoms a nm² in the last 30, unless they swing. A swing's mean can depend on the time steps. Bare foreign adatoms that are under 1e-20 a site name no solid, unless the face also holds islands of them, or bare carbon chains.", "crowding": "A fragment's binding weakens as in DFT's layers of it, or of one with the same two or more atoms other than H, and steeply beyond the densest, which a small cell can make too sharp for a large ligand. Any other, and NH3, is raised by the layer's spreading pressure times its van der Waals footprint, and if it's volatile by at most its binding. Any attraction in DFT's layers is left out, unless single atoms gather into islands. A gas with a calculated vapour pressure counts as volatile above 1e-4 Pa, a sharp switch that can itself start or stop the growth. Only this cycle's own layers lend their curves, so another cycle on this face may crowd the same fragment differently. A molecule that may lie on top of the layer takes almost no room, so one that evaporates slowly can pile up past a layer. A metal complex's saddle is raised as its reactants are, and any other by the mean of its two sides. There are no hydrogen bonds between unlike species, so NH3 and H2O are hindered too much. In 5678 of our rev-vdW-DF2 calculations of a fragment or a saddle in a layer of another, made after this rule was chosen, the mean rise was 0.52 eV, and 0.80 eV by this rule, whose mean error was 0.50 eV (77% of the rises' mean size). 40% of those layers were of O, CO, Cl or F, and 75% on pure metals. A full layer can jam, since a step's products need their whole size in it, which can give a false lack of growth. Growth can be very sensitive to those sizes: making one residue 7% smaller cut one cycle's a hundredfold, and giving fragments that differ only in H their own sizes, in place of one, moved some onsets by over 200 K, in several functionals alike. The model also assumes that H crowds only H, that bare metal atoms crowd only each other, that a co-reactant's own O, N, halogen, Si, B, Al or Zn species crowd only each other (but for O beside a halide or oxide precursor), and that all the rest crowd each other. In DFT's layers those groups do crowd each other. The assumption stands in for a real layer's defects and for reactions on top of it, so the groups' amounts can add up to more than a real face holds. One further run has a single group. Where a layer was calculated in two cells, and its lone fragment binds more strongly in the wider one than in the narrower, that gain is left out, as is any smaller repulsion."}, "checks_against_measurements": ["This model missed our pass mark against published processes (70% of each outcome right, and temperatures within 50 K, better than guessing their median and 75% in order). So did an earlier version, whose cases guided its changes. It ran at its own doses, on flat faces, and is fitted to no case, but wasn't built blind to any. Growth counted, self-limited or not, at any temperature that the paper tried, unless one foreign solid stayed favoured. The figures are rev-vdW-DF2's. Its new cases are too few for a pass. Of 6 processes that grew the metal, it grew it in 3, but all of those are just old cases with one more dose. In 6 that grew an oxide or a nitride, it grew no metal, but nothing else either. For 7 precursors, its temperatures of decomposition were a mean 219 K from the published ones (42% of the absolute temperature; +162 K with its sign), or 120 K (23%; +40 K) if their carbon can become graphite, against 85 K for guessing their median. Many of the published ones are only upper bounds, and one is disputed. On the old cases, which are no test of the changes, it grew the metal in 19 of the 24 that did (RPBE in 4, and rev-vdW-DF2 in 2 if every adsorbate crowds every other), and wrongly in 3 of the 11 that didn't. It was off by 78 K (16%; +58 K) in 18 lowest reported temperatures of growth, against 47 K for guessing, and by 267 K (50%; +255 K) in 8 of decomposition, or 126 K (24%; +37 K) with graphite, against 86 K. Temperatures outside 50 to 650 °C count as those ends, and without graphite 9 of the 15 precursors didn't decompose below 650 °C. Most of the processes that grew the metal burn the ligands of Ru, Rh or Ir, and none confirms the model's growth from a chloride, or of a silicide or an aluminide.", "The model also missed our pass mark on published processes for Co, Cu, Ni, Pt, W and four nitrides, with no silicide or aluminide among them. They were listed beforehand, but the model was then changed after runs on closely related cycles, and a few weren't calculated. In rev-vdW-DF2 it grew the metal in 13 of 15 that did (7 if every adsorbate crowds every other, and 4 in RPBE), though two of those were only a Cu precursor's own decomposition. The count stayed at 13 until more of nitrogen's steps were added, which made it 14, but that came after these results had been seen, so the gain is no test. It grew the metal in just 2 of 12 more that had been set aside as poorer tests. It grew a conducting nitride in 2 of 10 that did, and only from 450 °C. Of 28 that gave an oxide, another nitride or nothing, it wrongly grew the conductor in 11 (4 with that crowding), and nothing in 14. With O₂ or O₃ as the only co-reactant, all 12 processes of Co, Cu, Ni and W really gave oxides, but it gave the metal in 7. It was off by a mean 122 K (23% of the absolute temperature; +89 K with its sign) in 11 lowest reported temperatures of growth, most of all on the nitrides, against 79 K for guessing their median. In 11 temperatures of decomposition, many only bounds and none on Cu or Ni, it was off by 264 K (51%; +264 K), or 135 K (26%; +84 K) with graphite, against 66 K. Those figures count as 650 °C the 2 that didn't grow below that, and the 7 that didn't decompose (1 with graphite).", "Against the tabulated enthalpies of 26 whole reactions of 12 precursors (halides, carbonyls and RuO₄), for each molecule of precursor, the mean absolute error was 1.57 eV (47% of the mean size) in rev-vdW-DF2, 1.59 (47%) in r²SCAN+rVV10, 1.94 (57%) in optB88-vdW and 1.76 (52%) in RPBE. Every one was too far uphill in every method, so the methods' spread doesn't show this error. VASP repeated three of them in all but RPBE, and was a further 0.05 to 0.36 eV uphill (2% to 13% of the error). In rev-vdW-DF2, 93 differences between them of over 0.3 eV (5.1 on average) were 15% off, and 95% had the right sign. So rev-vdW-DF2 missed our pass mark (0.5 eV and 15%). For 3 that burn two precursors' ligands, the mean absolute error was 5.53 eV (8.9% of the mean size) in rev-vdW-DF2, 4.46 (7.1%) in r²SCAN+rVV10, 5.67 (9.1%) in optB88-vdW and 4.88 (7.8%) in RPBE. So rev-vdW-DF2 missed our pass mark (the same).", "Against 15 barriers of small molecules on Ru, Rh, Ir and NiAl, derived from measurements (three are those of functionals that match molecular beams, one of them RPBE), the mean absolute error was 0.41 eV (46% of the mean size) in rev-vdW-DF2, 0.50 (55%) in r²SCAN+rVV10, 0.35 (39%) in optB88-vdW and 0.16 (18%) in RPBE. On average rev-vdW-DF2 put the 7 from the gas 0.56 eV (77%) too low, the 5 splittings on the surface 0.29 eV (31%) too low and the 3 recombinations 0.28 eV (22%) too high. In rev-vdW-DF2, 29 differences between them of over 0.2 eV (0.87 on average) were 58% off, and 86% had the right sign. So rev-vdW-DF2 missed our pass mark (0.2 eV and 25%, with differences under 50% off and 85% right in sign). RPBE met it. Trends between faces are barely tested. No measured case had a halogen, a precursor or a large ligand, or was on Mo or a silicide.", "Against 9 binding energies of H, O and small molecules on Ru, Rh and Ir, derived from measurements, the mean absolute error was 0.33 eV (29% of the mean size) in rev-vdW-DF2, 0.49 (43%) in r²SCAN+rVV10, 0.33 (29%) in optB88-vdW and 0.29 (25%) in RPBE. In rev-vdW-DF2, all of them were too strong. RPBE's error is mostly that of NH₃ and two alkanes, which it binds too weakly or not at all. In rev-vdW-DF2, 7 differences between them of over 0.2 eV (0.61 on average) were 25% off, and 100% had the right sign. So rev-vdW-DF2 missed our pass mark (0.2 eV and 25%, with differences under 50% off and 85% right in sign). Trends between faces are barely tested. No measured case had a halogen, a precursor or a large ligand, or was on Mo or a compound."], "this_network": {"fragments": 66, "steps": {"with a saddle": 103, "with no saddle on their lowest proposed path": 1}, "layers": 17}, "how_steps_are_given": "Each functional's list is the reaction energy and the barrier (electronic, in eV), and log10 of the rate constant per second at 200, 300 and 400 °C. All are for the bare face, and count from reactants that lie apart, so crowding changes them. A rate is the constant times each reactant's coverage, and a landing's is for one site at its dose's pressure. The bonds and the prefactor are rev-vdW-DF2's, and the prefactor goes with the electronic barrier at 300 °C. The lists of fastest steps rank only scissions, chosen transfers and desorption, and not additions or most other reverse steps, which may be faster.", "cycle": {"simulation": "rev-vdW-DF2's at 425 °C", "outcome": "self-limited growth, with solid C favoured", "its last cycle's balance for each Rh atom, to two figures, without traces but with side reactions, which an endless supply of gas can make huge": "Rh(acac)(CO)2(g) + 2700 NH3(g) → Rh(s) + 3 HCN(g) + 4 CO(g) + 4000 H2(g) + 1400 N2(g)", "route": "One closed route along that cycle's net flows, for one unit of Rh. Others run beside it, so its net reaction needn't be the balance.", "net": {"reaction": "Rh(acac)(CO)2(g) + 3 NH3(g) → Rh(s) + 3 HCN(g) + 4 CO(g) + 13/2 H2(g)", "electronic energy, and free energy at 200, 300 and 400 °C with each gas at 1 bar, in eV": {"rev-vdW-DF2": [10.91, 2.98, 1.68, 0.38], "r²SCAN+rVV10": [12.06, 4.13, 2.84, 1.53], "optB88-vdW": [10.47, 2.54, 1.24, -0.06], "RPBE": [10.07, 2.14, 0.85, -0.46]}, "agreement": "The functionals agree on the sign at 300 °C, where they differ by up to 1.99 eV, or 120% of its mean size.", "by_other_methods": {"about": "Enthalpy at 298 K, partly from measurement. The gases and the solid's free atoms are in each method, in Gaussians, with rev-vdW-DF2's vibrations. The atoms condense by their elements' measured enthalpies of sublimation (CRC Handbook, 2000), and a compound forms from its elements in rev-vdW-DF2. It has no spin–orbit coupling, whose lowering of a heavy atom would put deposition further downhill. No rate or simulation uses it. Against the tabulated enthalpies of 12 reductions of gaseous halides and oxides by H₂, the mean absolute error was 0.46 eV (20% of the mean size) in ωB97M-V, 0.55 (23%) in ωB97M(2) and 0.35 (15%) in CCSD(T). So ωB97M-V missed our pass mark (0.5 eV and 15%). On the 26 reactions by which the slabs' methods were checked, the mean absolute error was 0.72 eV (21% of the mean size) in ωB97M-V, 0.85 (25%) in ωB97M(2) and 0.32 (9.4%) in CCSD(T). On the 3 that burn ligands, the mean absolute error was 1.68 eV (2.7% of the mean size) in ωB97M-V, 1.68 (2.7%) in ωB97M(2) and 0.32 (2.1%) in CCSD(T) (on the 1 that gave a value). No scored case had Rh or Ir.", "enthalpy_at_25_°C_eV": {"CCSD(T)": 7.53, "ωB97M-V": 7.78, "ωB97M(2)": 8.03}}}, "doses": [{"dose": "Rh(acac)(CO)2", "sum": "Rh(acac)(CO)2(g) → Rh(s) + 4 CO(g) + 7/2 H2(g) + 3 C*", "steps": [{"step": "Rh(acac)(CO)2(g) → Rh(acac)(CO)2*", "rev-vdW-DF2": [-4.09, 0.0, 3.7, 3.7, 3.6], "r²SCAN+rVV10": [-4.88, 0.0, 3.7, 3.7, 3.6], "optB88-vdW": [-4.0, 0.0, 3.7, 3.7, 3.6], "RPBE": [-1.32, 0.0, 3.7, 3.7, 3.6]}, {"step": "Rh(acac)(CO)2* → Rh(CH3C(O)CHC(CH2)O)(CO)2* + H*", "rev-vdW-DF2": [-0.14, 0.5, 9.2, 9.9, 10.5], "r²SCAN+rVV10": [-0.26, 0.51, 9.1, 9.9, 10.4], "optB88-vdW": [-0.08, 0.53, 8.9, 9.7, 10.3], "RPBE": [0.04, 0.44, 9.8, 10.5, 10.9], "bonds_at_the_saddle": "C–H 1.44 Å", "log10_prefactor": 14.3}, {"step": "Rh(CH3C(O)CHC(CH2)O)(CO)2* → Rh(CO)2* + CH3C(O)CHC(CH2)O*", "rev-vdW-DF2": [-0.14, 0.44, 8.7, 9.5, 10.0], "r²SCAN+rVV10": [-0.13, 0.46, 8.5, 9.3, 9.9], "optB88-vdW": [-0.14, 0.41, 8.9, 9.7, 10.2], "RPBE": [-0.19, 0.38, 9.3, 10.0, 10.5], "bonds_at_the_saddle": "Rh–O 2.69 Å", "log10_prefactor": 13.3}, {"step": "CH3C(O)CHC(CH2)O* → CH2C(O)CHC(CH2)O* + H*", "rev-vdW-DF2": [-0.44, 0.26, 11.3, 11.6, 11.8], "r²SCAN+rVV10": [-0.57, 0.2, 12.0, 12.2, 12.3], "optB88-vdW": [-0.39, 0.34, 10.5, 10.9, 11.2], "RPBE": [-0.29, 0.38, 10.1, 10.6, 10.9], "bonds_at_the_saddle": "C–H 1.41 Å", "log10_prefactor": 13.9}, {"step": "CH2C(O)CHC(CH2)O* → CH2C(O)CHC(CH)O* + H*", "rev-vdW-DF2": [0.24, 0.77, 6.3, 7.6, 8.4], "r²SCAN+rVV10": [0.24, 0.81, 6.0, 7.2, 8.1], "optB88-vdW": [0.32, 0.86, 5.4, 6.8, 7.8], "RPBE": [0.25, 0.78, 6.3, 7.5, 8.4], "bonds_at_the_saddle": "C–H 1.61 Å", "log10_prefactor": 14.3}, {"step": "CH2C(O)CHC(CH)O* → CH2C(O)CHC(C)O* + H*", "rev-vdW-DF2": [-0.04, 0.64, 8.2, 9.2, 9.9], "r²SCAN+rVV10": [-0.04, 0.69, 7.6, 8.7, 9.5], "optB88-vdW": [0.03, 0.71, 7.4, 8.6, 9.4], "RPBE": [-0.2, 0.48, 9.8, 10.6, 11.1], "bonds_at_the_saddle": "C–H 1.42 Å", "log10_prefactor": 14.8}, {"step": "CH2C(O)CHC(C)O* → CH2C(O)CHCO* + C*", "rev-vdW-DF2": [-1.03, 0.89, 4.2, 5.8, 6.9], "r²SCAN+rVV10": [-1.3, 0.89, 4.2, 5.8, 6.9], "optB88-vdW": [-0.93, 0.95, 3.6, 5.3, 6.5], "RPBE": [-0.67, 1.0, 3.0, 4.8, 6.1], "bonds_at_the_saddle": "C–C 1.82 Å", "log10_prefactor": 13.6}, {"step": "CH2C(O)CHCO* → CHC(O)CHCO* + H*", "rev-vdW-DF2": [0.38, 0.96, 4.5, 6.1, 7.2], "r²SCAN+rVV10": [0.39, 1.02, 3.9, 5.6, 6.7], "optB88-vdW": [0.45, 1.05, 3.6, 5.3, 6.5], "RPBE": [0.35, 0.94, 4.8, 6.3, 7.3], "bonds_at_the_saddle": "C–H 1.59 Å", "log10_prefactor": 14.5}, {"step": "CHC(O)CHCO* → CC(O)CHCO* + H*", "rev-vdW-DF2": [0.04, 0.68, 7.7, 8.8, 9.6], "r²SCAN+rVV10": [0.02, 0.72, 7.3, 8.5, 9.3], "optB88-vdW": [0.1, 0.74, 7.0, 8.3, 9.1], "RPBE": [-0.12, 0.53, 9.3, 10.1, 10.7], "bonds_at_the_saddle": "C–H 1.46 Å", "log10_prefactor": 14.8}, {"step": "CC(O)CHCO* → OCCHCO* + C*", "rev-vdW-DF2": [-0.56, 0.8, 5.5, 7.0, 8.0], "r²SCAN+rVV10": [-0.67, 0.82, 5.3, 6.8, 7.9], "optB88-vdW": [-0.52, 0.84, 5.2, 6.7, 7.8], "RPBE": [-0.46, 0.9, 4.5, 6.1, 7.3], "bonds_at_the_saddle": "C–C 2.14 Å", "log10_prefactor": 14.0}, {"step": "Rh(CO)2* → Rh(CO)* + CO*", "rev-vdW-DF2": [0.14, 0.18, 10.3, 10.6, 10.8], "r²SCAN+rVV10": [0.11, 0.11, 11.1, 11.3, 11.4], "optB88-vdW": [0.18, 0.22, 9.9, 10.2, 10.5], "RPBE": [0.23, 0.35, 8.6, 9.2, 9.6], "bonds_at_the_saddle": "Rh–O 3.03 Å", "log10_prefactor": 12.2}, {"step": "OCCHCO* → CHCO* + CO*", "rev-vdW-DF2": [-0.97, 0.23, 11.4, 11.8, 12.1], "r²SCAN+rVV10": [-0.96, 0.31, 10.6, 11.2, 11.5], "optB88-vdW": [-0.96, 0.26, 11.1, 11.6, 11.9], "RPBE": [-1.18, 0.07, 13.0, 13.1, 13.1], "bonds_at_the_saddle": "C–C 1.78 Å", "log10_prefactor": 13.9}, {"step": "CHCO* → CO* + CH*", "rev-vdW-DF2": [-1.21, 0.3, 10.0, 10.5, 10.9], "r²SCAN+rVV10": [-1.34, 0.27, 10.3, 10.7, 11.1], "optB88-vdW": [-1.17, 0.36, 9.4, 10.0, 10.4], "RPBE": [-1.23, 0.3, 10.0, 10.5, 10.8], "bonds_at_the_saddle": "C–C 1.59 Å", "log10_prefactor": 13.1}, {"step": "Rh(CO)* → Rh* + CO*", "rev-vdW-DF2": [-0.11, 0.23, 10.5, 11.0, 11.3], "r²SCAN+rVV10": [-0.09, 0.24, 10.4, 10.9, 11.2], "optB88-vdW": [-0.16, 0.17, 11.1, 11.5, 11.7], "RPBE": [-0.18, 0.12, 11.7, 11.9, 12.1], "bonds_at_the_saddle": "Rh–C 2.56 Å", "log10_prefactor": 13.0}, {"step": "CO* → CO(g)", "times": "4", "rev-vdW-DF2": [2.12, 2.12, -6.1, -2.3, 0.3], "r²SCAN+rVV10": [2.33, 2.33, -8.4, -4.2, -1.3], "optB88-vdW": [2.06, 2.06, -5.5, -1.8, 0.7], "RPBE": [1.66, 1.66, -1.3, 1.7, 3.7], "log10_prefactor": 16.3}, {"step": "CH* → C* + H*", "rev-vdW-DF2": [-0.2, 0.64, 7.6, 8.6, 9.3], "r²SCAN+rVV10": [-0.31, 0.61, 8.0, 9.0, 9.6], "optB88-vdW": [-0.14, 0.74, 6.7, 7.8, 8.7], "RPBE": [-0.11, 0.73, 6.7, 7.9, 8.7], "bonds_at_the_saddle": "C–H 1.39 Å", "log10_prefactor": 14.3}, {"step": "2 H* → H2*, with no saddle by assumption", "times": "7/2", "note": "Many starts of H2* fell apart as they relaxed on the learned potential PET-MAD, so the simulation lets it split and rejoin with no saddle, beside any path that has one. DFT didn't test that.", "reaction_energy_eV": {"rev-vdW-DF2": 0.99, "r²SCAN+rVV10": 1.2, "optB88-vdW": 0.89, "RPBE": 0.8}}, {"step": "H2* → H2(g)", "times": "7/2", "rev-vdW-DF2": [0.05, 0.05, 11.3, 11.2, 11.2], "r²SCAN+rVV10": [0.08, 0.08, 11.0, 11.0, 11.0], "optB88-vdW": [0.07, 0.07, 11.1, 11.1, 11.1], "RPBE": [-0.05, 0.0, 12.4, 12.1, 11.9], "log10_prefactor": 11.7}, {"step": "Rh* → Rh(s)", "reaction_energy_eV": {"rev-vdW-DF2": -0.83, "r²SCAN+rVV10": -0.84, "optB88-vdW": -0.76, "RPBE": -0.67}}]}, {"dose": "NH3", "sum": "3 NH3(g) + 3 C* → 3 HCN(g) + 3 H2(g)", "steps": [{"step": "NH3(g) → NH3*", "times": "3", "rev-vdW-DF2": [-1.17, 0.0, 5.3, 5.2, 5.2], "r²SCAN+rVV10": [-1.29, 0.0, 5.3, 5.2, 5.2], "optB88-vdW": [-1.16, 0.0, 5.3, 5.2, 5.2], "RPBE": [-0.64, 0.0, 5.3, 5.2, 5.2]}, {"step": "NH3* → NH2* + H*", "times": "3", "rev-vdW-DF2": [-0.17, 0.98, 3.0, 4.5, 5.6], "r²SCAN+rVV10": [-0.27, 0.96, 3.2, 4.7, 5.8], "optB88-vdW": [-0.14, 1.03, 2.4, 4.1, 5.2], "RPBE": [0.01, 1.15, 1.2, 3.0, 4.3], "bonds_at_the_saddle": "N–H 1.43 Å", "log10_prefactor": 13.1}, {"step": "NH2* → NH* + H*", "times": "3", "rev-vdW-DF2": [-0.17, 1.12, 3.4, 5.1, 6.4], "r²SCAN+rVV10": [-0.25, 1.15, 3.1, 4.9, 6.1], "optB88-vdW": [-0.1, 1.18, 2.8, 4.6, 5.9], "RPBE": [-0.01, 1.22, 2.3, 4.2, 5.6], "bonds_at_the_saddle": "N–H 1.56 Å", "log10_prefactor": 15.0}, {"step": "NH* → H* + N*", "times": "3", "rev-vdW-DF2": [0.2, 1.38, 0.4, 2.7, 4.3], "r²SCAN+rVV10": [0.18, 1.46, -0.4, 2.0, 3.8], "optB88-vdW": [0.23, 1.43, -0.1, 2.3, 4.0], "RPBE": [0.2, 1.39, 0.3, 2.6, 4.3], "bonds_at_the_saddle": "N–H 1.49 Å", "log10_prefactor": 14.9}, {"step": "C* + N* → CN*", "times": "3", "rev-vdW-DF2": [0.56, 2.21, -10.8, -6.7, -3.8], "r²SCAN+rVV10": [0.61, 2.33, -12.1, -7.8, -4.7], "optB88-vdW": [0.42, 2.18, -10.5, -6.5, -3.6], "RPBE": [0.42, 2.14, -10.1, -6.1, -3.3], "bonds_at_the_saddle": "C–N 1.87 Å", "log10_prefactor": 12.7}, {"step": "CN* + H* → HCN*", "times": "3", "rev-vdW-DF2": [0.09, 0.72, 5.1, 6.4, 7.4], "r²SCAN+rVV10": [0.23, 0.79, 4.3, 5.8, 6.9], "optB88-vdW": [0.06, 0.73, 4.9, 6.3, 7.3], "RPBE": [0.06, 0.72, 5.1, 6.4, 7.4], "bonds_at_the_saddle": "C–H 1.50 Å", "log10_prefactor": 12.7}, {"step": "HCN* → HCN(g)", "times": "3", "rev-vdW-DF2": [2.2, 2.2, -6.0, -2.0, 0.8], "r²SCAN+rVV10": [2.47, 2.47, -8.9, -4.4, -1.2], "optB88-vdW": [2.07, 2.07, -4.7, -0.9, 1.7], "RPBE": [1.39, 1.39, 2.6, 5.1, 6.8], "log10_prefactor": 17.3}, {"step": "2 H* → H2*, with no saddle by assumption", "times": "3", "values": "as above"}, {"step": "H2* → H2(g)", "times": "3", "values": "as above"}]}]}, "competing_reactions": {"fastest_steps_of_each_reactant_and_ligand": {"Rh(acac)(CO)2*": [{"step": "Rh(acac)(CO)2* → Rh(acac)(CO)* + CO*", "rev-vdW-DF2": [-0.08, 0.23, 10.5, 10.9, 11.2], "r²SCAN+rVV10": [-0.06, 0.2, 10.8, 11.1, 11.4], "optB88-vdW": [-0.08, 0.22, 10.6, 11.0, 11.3], "RPBE": [-0.21, 0.2, 10.8, 11.2, 11.4], "bonds_at_the_saddle": "Rh–C 2.75 Å", "log10_prefactor": 12.9}, {"step": "Rh(acac)(CO)2* → Rh(CH3C(O)CHC(CH2)O)(CO)2* + H*", "values": "as above"}, {"step": "Rh(acac)(CO)2* → Rh(CO)2* + acac*", "rev-vdW-DF2": [0.15, 1.06, 2.7, 4.7, 6.0], "r²SCAN+rVV10": [0.22, 1.09, 2.3, 4.4, 5.8], "optB88-vdW": [0.14, 0.96, 3.7, 5.5, 6.8], "RPBE": [-0.12, 0.77, 5.7, 7.2, 8.2], "bonds_at_the_saddle": "Rh–O 2.65 Å", "log10_prefactor": 14.0}, {"step": "Rh(acac)(CO)2* → Rh(acac)(CO)2(g)", "rev-vdW-DF2": [4.09, 4.09, -23.7, -16.1, -10.8], "r²SCAN+rVV10": [4.88, 4.88, -32.2, -23.1, -16.7], "optB88-vdW": [4.0, 4.0, -22.8, -15.3, -10.1], "RPBE": [1.32, 1.32, 5.7, 8.2, 9.9], "log10_prefactor": 19.8}], "NH3*": [{"step": "NH3* + O* → NH2* + OH*", "rev-vdW-DF2": [-0.2, 0.51, 6.6, 7.4, 7.9], "r²SCAN+rVV10": [-0.25, 0.55, 6.3, 7.1, 7.7], "optB88-vdW": [-0.2, 0.51, 6.7, 7.4, 7.9], "RPBE": [-0.16, 0.5, 6.7, 7.5, 8.0], "bonds_at_the_saddle": "N–H 1.54 Å, H–O 1.07 Å", "log10_prefactor": 11.9}, {"step": "NH3* → NH3(g)", "rev-vdW-DF2": [1.17, 1.17, 3.5, 5.5, 6.8], "r²SCAN+rVV10": [1.29, 1.29, 2.2, 4.3, 5.8], "optB88-vdW": [1.16, 1.16, 3.6, 5.5, 6.8], "RPBE": [0.64, 0.64, 9.1, 10.1, 10.7], "log10_prefactor": 15.7}, {"step": "acac* + NH3* → Hacac* + NH2*", "rev-vdW-DF2": [-0.2, 0.72, 4.0, 5.2, 6.1], "r²SCAN+rVV10": [-0.24, 0.73, 4.0, 5.2, 6.1], "optB88-vdW": [-0.16, 0.74, 3.9, 5.1, 6.0], "RPBE": [0.02, 0.89, 2.3, 3.8, 4.9], "bonds_at_the_saddle": "N–H 1.74 Å, O–H 1.03 Å", "log10_prefactor": 11.6}, {"step": "NH3* → NH2* + H*", "values": "as above"}], "acac*": [{"step": "acac* → CH3C(O)CHC(CH2)O* + H*", "rev-vdW-DF2": [-0.43, 0.29, 10.1, 10.4, 10.6], "r²SCAN+rVV10": [-0.61, 0.18, 11.2, 11.3, 11.4], "optB88-vdW": [-0.36, 0.39, 9.0, 9.5, 9.8], "RPBE": [-0.03, 0.65, 6.2, 7.2, 7.9], "bonds_at_the_saddle": "C–H 1.43 Å", "log10_prefactor": 12.9}, {"step": "acac* + NH3* → Hacac* + NH2*", "values": "as above"}], "CO*": [{"step": "CO* → CO(g)", "values": "as above"}, {"step": "CO* → C* + O*", "rev-vdW-DF2": [0.24, 2.0, -8.6, -5.0, -2.5], "r²SCAN+rVV10": [0.05, 2.01, -8.7, -5.1, -2.5], "optB88-vdW": [0.37, 2.13, -10.0, -6.1, -3.4], "RPBE": [0.64, 2.31, -11.9, -7.7, -4.8], "bonds_at_the_saddle": "C–O 1.87 Å", "log10_prefactor": 12.6}]}, "the_precursor_alone": {"about": "One dose and purge of the precursor on the clean face at 400 °C, in rev-vdW-DF2's simulation.", "gases_given_off_less_taken_up_per_nm2": {"CO(g)": 16, "H2(g)": 14, "Rh(acac)(CO)2(g)": -3.9}, "left_on_each_nm2": {"C*": 12}, "one_of_its_routes": "Rh(acac)(CO)2(g) → Rh(s) + 4 CO(g) + 7/2 H2(g) + 3 C*", "steps": [{"step": "Rh(acac)(CO)2(g) → Rh(acac)(CO)2*", "values": "as above"}, {"step": "Rh(acac)(CO)2* → Rh(CH3C(O)CHC(CH2)O)(CO)2* + H*", "values": "as above"}, {"step": "Rh(CH3C(O)CHC(CH2)O)(CO)2* → Rh(CO)2* + CH3C(O)CHC(CH2)O*", "values": "as above"}, {"step": "CH3C(O)CHC(CH2)O* → CH2C(O)CHC(CH2)O* + H*", "values": "as above"}, {"step": "CH2C(O)CHC(CH2)O* → CH2C(O)CHC(CH)O* + H*", "values": "as above"}, {"step": "CH2C(O)CHC(CH)O* → CH2C(O)CHC(C)O* + H*", "values": "as above"}, {"step": "CH2C(O)CHC(C)O* → CH2C(O)CHCO* + C*", "values": "as above"}, {"step": "CH2C(O)CHCO* → CHC(O)CHCO* + H*", "values": "as above"}, {"step": "CHC(O)CHCO* → CC(O)CHCO* + H*", "values": "as above"}, {"step": "CC(O)CHCO* → OCCHCO* + C*", "values": "as above"}, {"step": "Rh(CO)2* → Rh(CO)* + CO*", "values": "as above"}, {"step": "OCCHCO* → CHCO* + CO*", "values": "as above"}, {"step": "CHCO* → CO* + CH*", "values": "as above"}, {"step": "Rh(CO)* → Rh* + CO*", "values": "as above"}, {"step": "CO* → CO(g)", "times": "4", "values": "as above"}, {"step": "CH* → C* + H*", "values": "as above"}, {"step": "2 H* → H2*, with no saddle by assumption", "times": "7/2", "values": "as above"}, {"step": "H2* → H2(g)", "times": "7/2", "values": "as above"}, {"step": "Rh* → Rh(s)", "values": "as above"}]}, "by_thermodynamics": {"about": "Each reactant's most favourable overall reaction by itself or with the film, whatever its rate, among the calculated solids and this network's gases, by rev-vdW-DF2's free energy at 300 °C.", "Rh(acac)(CO)2": {"reaction": "Rh(acac)(CO)2(g) → Rh(s) + 13/4 C(s) + 2 CO2(g) + 7/4 CH4(g)", "electronic energy, and free energy at 200, 300 and 400 °C with each gas at 1 bar, in eV": {"rev-vdW-DF2": [-2.56, -4.16, -4.47, -4.76], "r²SCAN+rVV10": [-2.56, -4.16, -4.46, -4.75], "optB88-vdW": [-2.48, -4.07, -4.38, -4.67], "RPBE": [-2.2, -3.8, -4.1, -4.4]}, "agreement": "The functionals agree on the sign at 300 °C, where they differ by up to 0.37 eV, or 9% of its mean size."}, "NH3": {"reaction": "NH3(g) → 3/2 H2(g) + 1/2 N2(g)", "electronic energy, and free energy at 200, 300 and 400 °C with each gas at 1 bar, in eV": {"rev-vdW-DF2": [0.84, -0.01, -0.12, -0.24], "r²SCAN+rVV10": [0.99, 0.14, 0.03, -0.09], "optB88-vdW": [0.77, -0.08, -0.19, -0.31], "RPBE": [0.8, -0.05, -0.16, -0.28]}, "agreement": "The functionals disagree on the sign at 300 °C, where they differ by up to 0.22 eV, or 176% of its mean size."}}, "decomposition_in_the_gas": {"method": "Single points in Gaussian bases in our DFT code, on PBE0-D3(BJ) structures, for the single steps that a search with the learned potential OrbMol-v2 found likeliest. Saddles have transition-state theory's rates, and bonds that break without one a ceiling, from rejoining at every collision. The rates are for 10 Pa of the vapour in 100 Pa of N2, and are forward ones alone, so less is lost where the products rejoin. Surfaces, chains and routes of several steps aren't counted, and can be far faster. Against 5 measured rates of silanes' and aluminium alkyls' eliminations at high pressure, the rates were off by a mean factor of 18.1 in ωB97M-V, 19.8 in PBE0-D3(BJ) and 86.0 in r²SCAN-D4. As free-energy barriers, in ωB97M-V, 8 differences between them of over 0.2 eV (0.68 on average) were 29% off, and 100% had the right sign. So ωB97M-V missed our pass mark (tenfold, with differences under 50% off and 85% right in sign). No transition metal's rate was checked, nor the slowing at low pressure. These rates aren't in the simulation.", "Rh(acac)(CO)2": {"no_result": "It isn't given here."}, "NH3": {"fastest_at_400_°C": "NH3 → NH2 + H", "log10 of a ceiling on the calculated channels' forward rate per second at 200, 300 and 400 °C": {"ωB97M-V": [-38.2, -29.6, -23.6], "PBE0-D3(BJ)": [-36.8, -28.6, -22.7], "r²SCAN-D4": [-36.3, -28.1, -22.3], "ωB97M(2)": [-38.4, -29.8, -23.8], "CCSD(T)": [-37.9, -29.4, -23.5]}}}}, "simulated_growth": {"about": "Simulated every 25 °C. Growth is the metal's atoms a nm² in the last cycle, and counts from 0.15. It's unlimited, as in chemical vapour deposition, if it's over 30 or if a dose of the precursor by itself still deposits over a quarter as much after 200 to 1,900 s of it, on the shared steps, which lack any traps or routes that this cycle's add. That deposit may then still be changing, by tenfold or more. What one reactant deposits otherwise is named at about that share, and etching is a net loss of the metal. Such rates assume an endless supply of gas. Self-limited growth needn't be saturated, since the cycle may clear the residues that stop a reactant by itself. A window is where growth is self-limited, the metal's share of the deposit is within 9 at.% of the film's, the precursor doesn't go on depositing with its residues, and no foreign solid is named. One is named only if it's favoured at the end of every dose (in unlimited growth, of the precursor's), among the elements and the incomplete set of compounds, nearly all binary, that were calculated. The face also has to hold over one atom a nm² of each of its foreign elements, even if only in whole ligands, so a solid may be favoured within a window too. Of several, the one that gains most for each of its atoms is named, though another may be more stable. All four functionals put every checked deposition from a halide, a carbonyl or RuO4 too far uphill, by about half of its enthalpy's mean size, so a lack of growth, or etching, may be false even where they agree.", "doubt": "The precursor's carbon has no sink in the model's main runs, so any that stays shuts the face, and limits the growth by assumption. A lack of deposition by the precursor alone, or a window's upper end, is therefore no sign that it's stable. In the other limit, if its carbon can also become graphite with no barrier, which may be too easy, the precursor alone first goes on depositing at 125 °C in rev-vdW-DF2. Only bare C atoms and chains become graphite, so any other fragments can jam the face, and delay that by over 100 K. Near or below the simulated amounts of C* and N*, DFT's layers rebuild the face or react, so their saturation is unsure, and a real face may go on reacting.", "rev-vdW-DF2": {"outcomes": {"50 to 400 °C": "no growth of Rh, with solid C favoured", "425 to 450 °C": "self-limited growth, with solid C favoured", "475 to 650 °C": "self-limited growth"}, "°C": [100, 150, 200, 250, 300, 350, 400], "Rh in a cycle": [0, 0, 0, 0, 0, 0.016, 0.14], "Rh from the precursor alone, with no sink for its carbon": [0.0092, 0.02, 0, 0, 0, 0, 0], "Rh from the precursor alone, if its residues can form solids, and its carbon graphite, with no barrier": [0.0055, 1.6, 5.9, 91, 1600, 15000, 83000], "C left in broken ligands by its first dose": [10, 13, 11, 12, 12, 12, 12], "at_400_°C_where_the_cycles_give_no_growth": {"left_on_each_nm2": {"C*": 12, "N*": 3.6}, "most_limiting_step": "C* + N* → CN*, in the dose and purge of NH3. Its barrier on the bare face is 2.21 eV. Made ten times faster both ways, it raises the growth a few cycles later from 0.14 to 1.3, the most of 28 tried that pile up no residue. Over the last 20 of 200 more cycles the mean growth is 1.3 with that haste, and 0.14 without."}}, "r²SCAN+rVV10": {"outcomes": {"50 to 400 °C": "no growth of Rh, with solid C favoured", "425 to 475 °C": "self-limited growth, with solid C favoured", "500 to 650 °C": "self-limited growth"}, "°C": [100, 150, 200, 250, 300, 350, 400], "Rh in a cycle": [0.0056, 0, 0, 0, 0, 0.0076, 0.096], "Rh from the precursor alone, with no sink for its carbon": [0, 0, 0, 0, 0, 0, 0], "Rh from the precursor alone, if its residues can form solids, and its carbon graphite, with no barrier": [0, 0.013, 3.5, 12, 160, 1700, 15000], "C left in broken ligands by its first dose": [10, 11, 16, 11, 12, 12, 12], "at_400_°C_where_the_cycles_give_no_growth": {"left_on_each_nm2": {"C*": 12, "N*": 6.1}, "most_limiting_step": "C* + N* → CN*, in the dose and purge of NH3. Its barrier on the bare face is 2.33 eV. Made ten times faster both ways, it raises the growth a few cycles later from 0.096 to 0.94, the most of 26 tried that pile up no residue. Over the last 20 of 200 more cycles the mean growth is 0.94 with that haste, and 0.096 without."}}, "optB88-vdW": {"outcomes": {"50 to 400 °C": "no growth of Rh, with solid C favoured", "425 to 500 °C": "self-limited growth, with solid C favoured", "525 to 650 °C": "self-limited growth"}, "°C": [100, 150, 200, 250, 300, 350, 400], "Rh in a cycle": [0, 0, 0, 0, 0, 0.0088, 0.084], "Rh from the precursor alone, with no sink for its carbon": [0.009, 0, 0, 0, 0, 0, 0], "Rh from the precursor alone, if its residues can form solids, and its carbon graphite, with no barrier": [0.0093, 0.096, 4.3, 40, 760, 10000, 82000], "C left in broken ligands by its first dose": [11, 16, 14, 12, 12, 12, 12], "at_400_°C_where_the_cycles_give_no_growth": {"left_on_each_nm2": {"C*": 12, "N*": 2.0}, "most_limiting_step": "C* + N* → CN*, in the dose and purge of NH3. Its barrier on the bare face is 2.18 eV. Made ten times faster both ways, it raises the growth a few cycles later from 0.084 to 0.77, the most of 29 tried that pile up no residue. Over the last 20 of 200 more cycles the mean growth is 0.77 with that haste, and 0.084 without."}}, "RPBE": {"outcomes": {"50 to 500 °C": "no growth of Rh, with solid C favoured", "525 °C": "no growth of Rh", "550 to 650 °C": "self-limited growth"}, "°C": [100, 150, 200, 250, 300, 350, 400], "Rh in a cycle": [0, 0, 0, 0, 0, 0, 0], "Rh from the precursor alone, with no sink for its carbon": [0, 0, 0, 0, 0, 0, 0], "Rh from the precursor alone, if its residues can form solids, and its carbon graphite, with no barrier": [0.13, 1.7, 1.7, 2.6, 1.1, 0.52, 0.28], "C left in broken ligands by its first dose": [5.7, 4.3, 5.2, 5.8, 5.3, 4.8, 4.5], "at_400_°C_where_the_cycles_give_no_growth": {"left_on_each_nm2": {"C*": 6.9, "N*": 0.85}, "most_limiting_step": "C* + N* → CN*, in the dose and purge of NH3. Its barrier on the bare face is 2.14 eV. Made ten times faster both ways, it raises the growth a few cycles later from 0.002 to 0.021, the most of 31 tried that pile up no residue. Over the last 20 of 200 more cycles the mean growth is 0.021 with that haste, and 0.002 without."}}, "rev-vdW-DF2, if every adsorbate crowds every other": {"50 to 500 °C": "no growth of Rh, with solid C favoured", "525 °C": "self-limited growth, with solid C favoured", "550 to 650 °C": "self-limited growth"}}, "one_simulated_cycle": {"about": "Cycle 12 of rev-vdW-DF2's simulation at 425 °C, on each nm². Only the largest amounts are given.", "doses": [{"dose": "Rh(acac)(CO)2", "gases_given_off_less_taken_up": {"CO(g)": 1.4, "H2(g)": 1.2, "N2(g)": 0.49, "Rh(acac)(CO)2(g)": -0.36}, "left_after_its_purge": {"C*": 12, "N*": 1.5}}, {"dose": "NH3", "gases_given_off_less_taken_up": {"H2(g)": 1400, "NH3(g)": -970, "N2(g)": 480, "HCN(g)": 1.1}, "left_after_its_purge": {"C*": 11, "N*": 2.5}}]}, "simulated_window_up_to_400_°C": {"rev-vdW-DF2": "none", "r²SCAN+rVV10": "none", "optB88-vdW": "none", "RPBE": "none", "agreement": "No functional has one.", "rev-vdW-DF2, if every adsorbate crowds every other": "none"}}